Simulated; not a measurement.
{"formula": "YSeF", "space_group": "P2_1/m", "property": "electronic permittivity and Born charges", "method": {"name": "HSE06 perturbation theory, with the ions held, on the structure from r²SCAN", "program": "dft", "known_error": "In our tests of HSE06 on 19 crystals without moments, the electronic permittivity was typically 2% from the measured one, and at worst 35% too low."}, "notes": ["Those differ slightly, which adds to the error of any difference between the runs, and can by itself fail a check.", "The indices and the reflectance, at normal incidence, hold well below the gap and above the vibrations, and the polarisability is by Clausius and Mossotti's relation. A single permittivity is a mean over directions, and the single index and the reflectance follow from the mean electronic permittivity. The principal indices are listed lowest first, and the birefringence is their spread.", "Tensors have x along a and y in the plane of a and b, and a Born tensor is that of the atom at its site's listed position, with a row for each direction of the field. An element's sites are numbered in the structure's order.", "The structure's stability wasn't tested in HSE06.", "The remaining notes are on the crystal's structure and ground state.", "The gap in r²SCAN is typically 20 to 30% too narrow, by our tests."], "caution": "Some of these results are doubtful; see the notes after them.", "structure": {"cell": {"a": 9.982, "b": 4.086, "c": 13.033, "beta": 104.73}, "sites": [["Y", "2e", 0.0389, 0.25, 0.3799], ["Y", "2e", 0.377, 0.25, 0.8864], ["Y", "2e", 0.5443, 0.25, 0.3726], ["Y", "2e", 0.8831, 0.25, 0.8609], ["Se", "2e", 0.1602, 0.25, 0.9885], ["Se", "2e", 0.3289, 0.25, 0.4819], ["Se", "2e", 0.5868, 0.25, 0.7708], ["Se", "2e", 0.7579, 0.25, 0.2642], ["F", "2e", 0.0859, 0.25, 0.2062], ["F", "2e", 0.5503, 0.25, 0.0444], ["F", "2e", 0.9128, 0.25, 0.6935], ["F", "2e", 1.0189, 0.25, 0.5501]], "relaxed_in": "r²SCAN", "starting_structure": "a calculated one from the Materials Project"}, "values": {"electronic_permittivity": 4.65, "refractive_index": 2.16, "principal_refractive_indices": [2.122, 2.124, 2.223], "birefringence": 0.102, "reflectance_below_the_gap": 0.134, "electronic_polarisability_Å3_per_formula_unit": 8.42, "electronic_permittivity_tensor": [[4.93, 0, 0.07], [0, 4.5, 0], [0.07, 0, 4.52]], "born_charges_e": [{"site": "Y1", "mean": 4.24, "tensor": [[5.12, 0, 0.69], [0, 3.55, 0], [0.54, 0, 4.04]]}, {"site": "Y2", "mean": 3.84, "tensor": [[3.79, 0, -0.61], [0, 3.71, 0], [-0.46, 0, 4.03]]}, {"site": "Y3", "mean": 3.39, "tensor": [[2.7, 0, -0.72], [0, 3.99, 0], [-0.59, 0, 3.49]]}, {"site": "Y4", "mean": 3.89, "tensor": [[4.05, 0, 0.65], [0, 3.68, 0], [0.52, 0, 3.94]]}, {"site": "Se1", "mean": -2.23, "tensor": [[-2.8, 0, 0.12], [0, -1.8, 0], [0.39, 0, -2.07]]}, {"site": "Se2", "mean": -2.3, "tensor": [[-2.52, 0, -0.2], [0, -2.18, 0], [-0.23, 0, -2.21]]}, {"site": "Se3", "mean": -2.33, "tensor": [[-2.57, 0, -0.28], [0, -2.21, 0], [-0.47, 0, -2.23]]}, {"site": "Se4", "mean": -2.15, "tensor": [[-2.67, 0, -0.06], [0, -1.85, 0], [-0.09, 0, -1.95]]}, {"site": "F1", "mean": -1.64, "tensor": [[-1.27, 0, 0.36], [0, -1.87, 0], [0.4, 0, -1.78]]}, {"site": "F2", "mean": -1.68, "tensor": [[-1.21, 0, -0.44], [0, -1.84, 0], [-0.5, 0, -1.99]]}, {"site": "F3", "mean": -1.55, "tensor": [[-1.31, 0, 0.25], [0, -1.6, 0], [0.27, 0, -1.73]]}, {"site": "F4", "mean": -1.48, "tensor": [[-1.32, 0, 0.23], [0, -1.58, 0], [0.23, 0, -1.54]]}]}, "ground_state": {"method": "r²SCAN", "program": "dft", "energy_above_hull_meV_per_atom": 12, "magnetic_order": "none"}, "notes_on_the_results": {"notes": ["The field's k-mesh was a little too coarse. So HSE06's response is corrected by two thirds of the change that r²SCAN shows from that mesh to a converged one, since HSE06's electronic permittivity changed by about that share in our tests. Uncorrected, the mean electronic permittivity is 4.61."]}, "run_times": {"this_property": ["HSE06 single point (24 atoms, 15 k-points): 38 s on 16 vCPUs (AMD EPYC).", "HSE06 DFPT permittivity and Born charges with their ground state (24 atoms, 15 k-points): 18 min on 32 vCPUs (AMD EPYC).", "r²SCAN DFPT permittivity and Born charges with their ground state (24 atoms, 15 k-points): 2.0 min on 16 vCPUs (AMD EPYC).", "r²SCAN DFPT permittivity and Born charges with their ground state (24 atoms, 36 k-points, further k-points of its own for the field's response): 75 s on 16 vCPUs (AMD EPYC).", "Together these used 11 vCPU-hours."]}}